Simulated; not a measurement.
{"material": "amorphous SiO₂/largely crystalline HfO₂ with an oxide layer of 75% Ba and 25% Yb", "family": "dipole layers between amorphous silica and largely crystalline hafnia", "design": {"dopant": "Yb", "codopant": "Ba", "share": 75}, "added_cations_1e14_per_cm2": {"Ba": 5.44, "Yb": 1.81}, "method": "Learned potentials made this structure. NEP89 quenched the two films, and PET-MAD relaxed them, and then, with every mass set to 25 u, melted the middle of the stack at 5000 K, held it at 3200 K for 4.5 ps, cooled it to 1400 K in 9 ps and then to 100 K, and relaxed it. r²SCAN in VASP at 420 eV (PAW, Γ point, dipole correction) then relaxed it for up to 12 steps, towards 0.12 eV/Å. Atoms tagged 0 stayed where the potentials put them, and those tagged 2 moved as one body. A threshold shift is the vacuum step of a blank, which is the same stack with a layer of HfO₂, less this stack's. The learned potential is poor for open 4f shells, so it melted Lu in place of Yb, and only the DFT relaxation tells the two apart. There Yb is trivalent, with its 4f electrons held in the core, so their levels are left out of the gap. Our DFT code has no PAW file of Eu, Gd or Yb with 4f in the core, so VASP calculated these cells. The undoped ones are our DFT code's.", "check_against_measurements": "This method missed its check: for six elements, differences between mean shifts were 0.32 V off, where 0.25 was allowed and predicting no change gives 0.44. That supports a large change's direction, and not its size. The other quantities are unchecked. No measured shift was compared for Ba. No measured shift was compared for Yb.", "limits": "There is no silicon channel, gate metal or fixed charge, and the layer was put at the interface by hand. The potentials have no explicit long-range electrostatics. PET-MAD's energies favour large dipoles more than r²SCAN's do, so it probably exaggerates differences between layers. The slab's free faces can set its gap. The melt's height is fixed by an assumed volume for each oxide, which the added thickness mostly repeats.", "note": "This is one small glass. Its step scatters from glass to glass by 0.6 to 1.2 V, depending on the layer, so only the mean of many is a prediction. A state's shares are of its weight inside VASP's PAW spheres, and another division would give other shares.", "zero_of_the_shifts": "The blank only adds HfO₂ to HfO₂, which should shift nothing, yet its vacuum step lies 0.26 ± 0.05 V from that of the stack with no layer, for an unknown cause. So the zero of these shifts is unsure by about that much, and those from the blank were mostly more negative than the measured ones.", "threshold_shift_of_all_cells_V": {"mean": -1.179, "standard_error": 0.086, "cells": 127, "mean_from_the_stack_with_no_layer": -0.911}, "r2SCAN": {"vacuum_step_hafnia_less_silica_eV": 1.508, "slab_gap_eV": 2.551, "highest_filled_state_shares": {"Si": 0.0, "O": 0.88, "Hf": 0.12, "Yb": 0.0, "Ba": 0.0}, "lowest_empty_state_shares": {"Si": 0.38, "O": 0.6, "Hf": 0.0, "Yb": 0.0, "Ba": 0.02}, "threshold_shift_V": -2.912, "largest_force_left_eV_per_angstrom": 0.22, "dopants": {"Ba": {"effective_coordination_number": 5.54, "oxygen_bond_angstrom": 2.705, "share_of_its_oxygens_on_Si": 0.5, "share_of_its_oxygens_on_Hf": 0.6}, "Yb": {"effective_coordination_number": 4.18, "oxygen_bond_angstrom": 2.124, "share_of_its_oxygens_on_Si": 0.5, "share_of_its_oxygens_on_Hf": 0.38}}, "Si_O_Si_bridges": 43, "oxygens_on_one_Si": 10, "O_O_bonds": 0}, "structure_from_the_learned_potentials": {"cell_angstrom": [10.5, 10.5, 29.0], "elements": "Si O Si O O Si Si O Si O O O O Si O Si O O O O Si O Si O O Si Si Si O O O O Si O O Si O O O Si O O O Si O Si O O O O O O O Si Si O O O O O O O Si Si Si O Si O O Si O O O Hf O O O Hf Hf O Hf O O O O O O O O O O Hf O O O Hf O O O Hf O O O O O Hf O O O Hf O Hf O Hf Hf O Hf O O O O O Hf Hf O Hf Hf O O O Hf O Hf Hf O O Hf O O O Hf O Hf Hf O Yb O Ba Ba Ba O O Yb Ba O O Ba Ba O O O", "tags": "00001100011011111111101000011110101011010100110101001100111000000000110012211121221212212221111111212211222122122122121112221111221221122122211111111111111111111", "positions_angstrom": [[4.75, 7.036, 8.446], [2.42, 5.132, 5.7], [0.911, 1.338, 5.965], [9.968, 1.146, 5.196], [10.16, 2.725, 11.713], [7.211, 5.556, 9.121], [4.015, 5.354, 6.078], [6.361, 6.863, 8.656], [9.177, 10.267, 5.629], [10.288, 7.379, 9.717], [6.182, 0.433, 12.067], [8.077, 5.046, 7.799], [1.885, 4.243, 12.439], [5.806, 1.236, 10.797], [6.183, 4.586, 9.921], [9.678, 9.23, 13.099], [2.741, 4.461, 10.062], [9.471, 9.861, 14.598], [4.76, 0.647, 9.502], [1.946, 8.758, 9.541], [1.632, 4.952, 9.002], [4.184, 5.686, 7.687], [2.945, 8.091, 10.718], [8.884, 2.545, 7.911], [4.571, 6.675, 5.29], [6.017, 2.934, 6.053], [1.333, 4.062, 6.294], [0.255, 3.998, 12.581], [8.58, 8.089, 12.883], [10.128, 5.441, 11.993], [3.457, 9.152, 11.754], [9.097, 10.41, 7.269], [8.292, 9.701, 15.691], [2.568, 8.235, 5.309], [5.006, 2.635, 11.091], [8.727, 3.839, 6.938], [9.381, 0.134, 12.172], [6.981, 1.388, 9.621], [7.56, 3.459, 5.848], [9.84, 5.971, 10.466], [10.188, 4.301, 6.301], [10.382, 3.805, 14.124], [1.618, 2.688, 5.459], [0.97, 7.788, 8.662], [1.844, 6.427, 8.459], [10.369, 1.114, 11.361], [4.386, 8.223, 7.386], [1.415, 0.804, 11.628], [6.209, 0.022, 7.305], [10.024, 0.93, 9.724], [0.701, 8.116, 7.127], [10.209, 9.089, 5.109], [0.136, 4.817, 9.589], [2.876, 5.167, 11.553], [6.171, 10.5, 5.675], [0.667, 1.459, 7.565], [8.263, 5.961, 10.265], [4.436, 5.07, 11.948], [4.205, 7.428, 9.892], [5.818, 1.536, 5.214], [7.659, 10.104, 5.099], [1.819, 3.884, 7.815], [4.148, 8.184, 5.763], [5.887, 1.155, 8.415], [1.2, 8.951, 5.823], [4.926, 4.071, 5.661], [9.696, 1.158, 8.155], [5.078, 9.391, 5.174], [8.562, 0.518, 16.57], [5.714, 4.105, 11.445], [1.77, 10.483, 5.835], [5.759, 2.565, 7.624], [2.495, 4.05, 16.222], [4.18, 2.593, 23.476], [0.179, 9.596, 21.888], [6.241, 4.339, 20.236], [6.584, 5.851, 18.155], [5.265, 9.497, 19.632], [6.846, 7.842, 22.374], [1.066, 5.809, 18.006], [4.182, 6.091, 23.475], [3.036, 0.843, 23.898], [6.679, 2.655, 18.247], [5.479, 7.841, 23.846], [1.272, 2.444, 18.036], [0.182, 6.095, 21.888], [5.43, 9.595, 21.89], [8.268, 8.201, 16.328], [0.227, 4.342, 23.843], [7.956, 2.592, 22.085], [7.958, 6.093, 22.083], [2.387, 4.293, 18.202], [6.731, 7.907, 20.225], [9.364, 0.943, 20.004], [3.878, 5.541, 18.495], [5.255, 6.362, 19.671], [6.656, 0.834, 20.225], [1.238, 9.939, 18.229], [8.286, 4.343, 23.896], [0.062, 5.989, 19.718], [5.427, 2.594, 21.889], [3.038, 7.844, 23.897], [1.37, 0.932, 20.289], [0.861, 7.836, 20.154], [0.176, 2.592, 21.885], [9.431, 2.592, 23.473], [3.035, 4.343, 23.901], [5.45, 7.972, 18.084], [5.477, 4.342, 23.845], [9.434, 9.592, 23.476], [4.117, 0.67, 19.971], [9.431, 6.092, 23.473], [0.23, 0.844, 23.845], [8.005, 4.371, 18.284], [1.595, 4.343, 22.372], [2.708, 9.594, 22.086], [2.624, 0.938, 18.631], [5.43, 6.092, 21.888], [5.445, 1.797, 15.44], [8.784, 9.305, 18.858], [1.42, 4.279, 20.158], [8.288, 0.845, 23.9], [4.182, 9.593, 23.475], [6.845, 0.843, 22.375], [1.758, 1.196, 14.745], [0.029, 9.704, 19.76], [7.528, 7.813, 18.193], [6.372, 10.226, 17.877], [2.705, 2.594, 22.087], [2.709, 6.092, 22.086], [5.403, 2.458, 19.8], [5.478, 0.844, 23.847], [1.594, 0.842, 22.371], [5.16, 10.494, 16.022], [3.998, 7.983, 20.056], [7.957, 9.593, 22.092], [1.596, 7.843, 22.372], [3.827, 2.78, 18.568], [8.288, 7.84, 23.9], [0.229, 7.844, 23.844], [6.844, 4.343, 22.372], [9.328, 4.312, 19.957], [7.98, 0.924, 18.468], [10.45, 2.612, 19.722], [4.057, 9.517, 14.646], [2.313, 10.155, 13.476], [2.336, 6.698, 11.417], [5.228, 4.118, 16.262], [5.905, 8.567, 12.868], [7.622, 1.974, 14.007], [9.202, 2.614, 18.094], [8.973, 6.419, 18.583], [0.974, 2.693, 15.747], [9.241, 6.19, 14.846], [0.729, 8.82, 13.072], [6.846, 9.859, 14.949], [2.724, 7.891, 17.607], [2.503, 1.698, 9.648], [8.055, 4.503, 16.312], [3.743, 10.311, 17.455], [6.786, 3.992, 12.585]]}, "structure_after_r2SCAN": {"cell_angstrom": [10.5, 10.5, 29.0], "elements": "Si O Si O O Si Si O Si O O O O Si O Si O O O O Si O Si O O Si Si Si O O O O Si O O Si O O O Si O O O Si O Si O O O O O O O Si Si O O O O O O O Si Si Si O Si O O Si O O O Hf O O O Hf Hf O Hf O O O O O O O O O O Hf O O O Hf O O O Hf O O O O O Hf O O O Hf O Hf O Hf Hf O Hf O O O O O Hf Hf O Hf Hf O O O Hf O Hf Hf O O Hf O O O Hf O Hf Hf O Yb O Ba Ba Ba O O Yb Ba O O Ba Ba O O O", "tags": "00001100011011111111101000011110101011010100110101001100111000000000110012211121221212212221111111212211222122122122121112221111221221122122211111111111111111111", "positions_angstrom": [[4.75, 7.036, 8.446], [2.42, 5.132, 5.7], [0.911, 1.338, 5.965], [9.968, 1.146, 5.196], [10.132, 2.796, 11.625], [7.174, 5.541, 9.106], [4.015, 5.354, 6.078], [6.361, 6.863, 8.656], [9.177, 10.267, 5.629], [10.243, 7.405, 9.664], [6.026, 0.422, 12.068], [8.077, 5.046, 7.799], [1.751, 4.314, 12.541], [5.74, 1.231, 10.793], [6.088, 4.589, 9.842], [9.516, 9.353, 13.141], [2.578, 4.435, 10.124], [9.233, 10.163, 14.542], [4.731, 0.64, 9.455], [1.94, 8.762, 9.53], [1.551, 4.946, 8.999], [4.184, 5.686, 7.687], [2.928, 8.098, 10.723], [8.884, 2.545, 7.911], [4.571, 6.675, 5.29], [6.017, 2.934, 6.053], [1.333, 4.062, 6.294], [0.098, 4.079, 12.556], [8.437, 8.199, 12.956], [10.095, 5.516, 11.909], [3.391, 9.175, 11.761], [9.097, 10.41, 7.269], [7.991, 10.023, 15.569], [2.568, 8.235, 5.309], [4.92, 2.642, 11.015], [8.727, 3.839, 6.938], [9.294, 0.164, 12.083], [6.948, 1.392, 9.642], [7.56, 3.459, 5.848], [9.77, 6.008, 10.407], [10.188, 4.301, 6.301], [10.041, 3.861, 14.037], [1.618, 2.688, 5.459], [0.97, 7.788, 8.662], [1.831, 6.417, 8.465], [10.289, 1.168, 11.351], [4.386, 8.223, 7.386], [1.339, 0.844, 11.62], [6.209, 0.022, 7.305], [10.01, 0.949, 9.707], [0.701, 8.116, 7.127], [10.209, 9.089, 5.109], [0.019, 4.854, 9.476], [2.749, 5.173, 11.599], [6.171, 10.5, 5.675], [0.667, 1.459, 7.565], [8.195, 5.981, 10.25], [4.322, 5.044, 11.916], [4.177, 7.426, 9.881], [5.818, 1.536, 5.214], [7.659, 10.104, 5.099], [1.819, 3.884, 7.815], [4.148, 8.184, 5.763], [5.887, 1.155, 8.415], [1.2, 8.951, 5.823], [4.926, 4.071, 5.661], [9.696, 1.158, 8.155], [5.078, 9.391, 5.174], [8.252, 0.86, 16.446], [5.607, 4.121, 11.367], [1.77, 10.483, 5.835], [5.759, 2.565, 7.624], [1.94, 4.34, 15.935], [3.595, 3.005, 23.148], [-0.405, 10.008, 21.56], [5.759, 4.708, 19.871], [5.999, 6.269, 17.872], [4.636, 9.913, 19.328], [6.261, 8.255, 22.045], [0.428, 6.16, 17.61], [3.598, 6.503, 23.147], [2.452, 1.255, 23.57], [6.084, 2.947, 17.962], [4.894, 8.253, 23.517], [0.717, 2.812, 17.782], [-0.403, 6.507, 21.559], [4.845, 10.007, 21.561], [7.875, 8.512, 16.142], [-0.358, 4.754, 23.514], [7.371, 3.005, 21.756], [7.373, 6.505, 21.754], [1.789, 4.685, 17.891], [6.126, 8.321, 19.905], [8.856, 1.304, 19.751], [3.266, 5.929, 18.196], [4.644, 6.79, 19.342], [6.076, 1.212, 19.907], [0.779, 10.365, 17.921], [7.701, 4.755, 23.567], [-0.522, 6.387, 19.401], [4.842, 3.006, 21.561], [2.453, 8.256, 23.569], [0.828, 1.35, 19.981], [0.326, 8.21, 19.802], [-0.408, 3.004, 21.557], [8.847, 3.004, 23.144], [2.451, 4.756, 23.572], [4.844, 8.336, 17.757], [4.893, 4.754, 23.517], [8.849, 10.004, 23.148], [3.544, 1.134, 19.807], [8.846, 6.504, 23.145], [-0.355, 1.256, 23.516], [7.334, 4.729, 18.179], [1.01, 4.755, 22.044], [2.123, 10.006, 21.757], [2.118, 1.342, 18.417], [4.845, 6.504, 21.56], [4.958, 1.982, 15.329], [8.319, 9.624, 18.639], [0.837, 4.708, 19.812], [7.703, 1.257, 23.572], [3.597, 10.005, 23.146], [6.26, 1.255, 22.046], [1.664, 1.291, 14.684], [-0.457, 10.082, 19.453], [6.938, 8.224, 17.957], [6.055, 10.386, 17.643], [2.12, 3.006, 21.759], [2.124, 6.504, 21.757], [4.82, 2.828, 19.514], [4.893, 1.257, 23.519], [1.01, 1.254, 22.042], [4.799, 10.681, 15.944], [3.407, 8.395, 19.73], [7.372, 10.005, 21.764], [1.012, 8.255, 22.043], [3.25, 3.185, 18.287], [7.703, 8.252, 23.571], [-0.356, 8.256, 23.516], [6.259, 4.755, 22.043], [8.76, 4.728, 19.712], [7.481, 1.279, 18.29], [9.888, 3.015, 19.456], [3.777, 9.507, 14.707], [2.193, 10.232, 13.436], [2.281, 6.722, 11.404], [4.661, 4.368, 16.048], [5.858, 8.6, 12.992], [7.344, 2.416, 14.288], [8.581, 3.013, 17.93], [8.39, 6.768, 18.262], [0.643, 2.744, 15.558], [9.174, 6.332, 15.383], [0.572, 8.934, 13.208], [6.55, 10.254, 14.834], [2.203, 8.305, 17.262], [2.48, 1.699, 9.694], [7.442, 4.753, 16.147], [3.456, 10.64, 17.487], [6.715, 4.062, 12.46]]}, "run_times": ["melt and quench of 2 cells with the learned potential PET-MAD, 64 runs (161 atoms): 2,278 to 5,481 s each on 4 vCPUs (AMD EPYC, Intel Xeon).", "r²SCAN relaxation in VASP, 127 runs (161 atoms): 1,347 to 9,140 s each on 16 vCPUs (AMD EPYC, Intel Xeon).", "HSE06 single point in VASP, 4 runs (161 atoms): 1,898 to 2,344 s each on 16 vCPUs (AMD EPYC)."]}